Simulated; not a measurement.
{"formula": "KMnBr2Cl", "space_group": "P4/mmm", "property": "magnetic ground state among collinear orders", "method": {"name": "r²SCAN+U+rVV10 (U = 1.7 eV on Mn)", "program": "dft", "known_error": "On oxides and halides with a U in our tests, it told rightly whether a magnet has a net moment or is an antiferromagnet in 158 of 184, missed measured ordered moments by 0.3 μB on average, and gave an order to 10 of 11 that really have none. Its competing phases and elements may have used any of our builds. Put on one zero, their energies agreed within 0.13 meV per atom in nine of ten, but about one magnetic run in fifty ended in another state."}, "notes": ["The moments are spins alone, and a site's is that within a sphere whose radius is about 0.4 of its atom's shortest bond.", "In our tests on five chlorides and bromides, the gap in r²SCAN with a U was up to 1.5 eV too narrow."], "caution": "Some of these results are doubtful; see the notes after them.", "structure": {"cell": {"a": 5.346, "c": 4.949}, "sites": [["K", "1a", 0, 0, 0], ["Mn", "1d", 0.5, 0.5, 0.5], ["Br", "2e", 0, 0.5, 0.5], ["Cl", "1c", 0.5, 0.5, 0]], "relaxed_in": "r²SCAN+U+rVV10 (U = 1.7 eV on Mn)", "starting_structure": "a calculated one from the Alexandria database"}, "values": {"magnetic_order": "antiferromagnetic", "kind_of_order_is_decided_in_this_method": true, "net_moment_μB_per_formula_unit": 0.0, "site_moments_μB": {"Mn": [4.41, -4.41]}, "list_of_orders": [{"order": "the ground state's order (spins opposed in all of the Mn–Mn pairs at 4.95 Å and all at 5.35 Å)", "energy_meV_per_magnetic_atom": -43}, {"order": "spins opposed in none of the Mn–Mn pairs at 4.95 Å and all at 5.35 Å", "energy_meV_per_magnetic_atom": -34}, {"order": "spins opposed in all of the Mn–Mn pairs at 4.95 Å and half at 5.35 Å", "energy_meV_per_magnetic_atom": -32}, {"order": "spins opposed in none of the Mn–Mn pairs at 4.95 Å and half at 5.35 Å", "energy_meV_per_magnetic_atom": -19.1}, {"order": "parallel spins", "energy_meV_per_magnetic_atom": 0}]}, "ground_state": {"method": "r²SCAN+U+rVV10", "program": "dft", "energy_above_hull_meV_per_atom": 48}, "notes_on_the_results": {"notes": ["By their coarse meshes of k-points, the list's energies can be several meV off.", "Spins are opposed in all of the Mn–Mn pairs at 4.95 Å and in all at 5.35 Å. The spins form alternating (111) layers, 3.0 Å apart. The pairs that Br or Cl bridges at over 140° are Mn–Cl–Mn at 4.95 Å (180°), all opposed; and Mn–Br–Mn at 5.35 Å (180°), all opposed.", "This is the lowest state found from six collinear starts. The list's distances and energies, per Mn, are from rougher runs with fewer k-points, on the structure relaxed from parallel spins. With the full k-points, and relaxed only where that promised a gain, this state lies 43 meV per Mn below parallel spins. Relaxing this order promised next to no gain, so its structure is the one to which the parallel start relaxed. The list leaves out further states, from −17.4 up."]}}